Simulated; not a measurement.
{"formula": "ScHf2Sn2", "space_group": "P4/mbm", "property": "Bader charges", "method": {"name": "r²SCAN, with Bader's analysis of the density", "program": "our DFT code", "known_error": "In our tests on over 100 crystals, our DFT code's and VASP's mean charges of an element differed by 0.01 e in the median, and by about 0.3 e at most, in perchlorates, where our DFT code's match a calculation with all the electrons."}, "notes": ["A Bader charge is not an oxidation state: in a salt it's usually smaller, and in an alloy it also counts how the atoms share the space.", "Our own script averages the atoms' charges, and gives any maximum of the density on a bond between two like atoms of a non-metal or metalloid to those atoms.", "Electrons between the atoms, as in an electride, count as an atom's unless the density has a maximum there.", "The values leave out spin–orbit coupling."], "caution": "The crystal's structure or ground state is in some doubt; see the notes after the results.", "values": {"mean_charges_e": {"Sc": 1.38, "Hf": 1.0, "Sn": -1.7}, "mean_basin_volumes_Å3": {"Sc": 13.3, "Hf": 19.7, "Sn": 30.0}}, "structure": {"cell": {"a": 7.599, "c": 3.904}, "sites": [["Sc", "2a", 0, 0, 0], ["Hf", "4h", 0.1612, 0.6612, 0.5], ["Sn", "4g", 0.3606, 0.8606, 0]], "relaxed_in": "r²SCAN", "starting_structure": "a calculated one from the Alexandria database"}, "ground_state": {"method": "r²SCAN", "program": "our DFT code", "energy_above_hull_meV_per_atom": 135, "magnetic_order": "ferromagnetic", "kind_of_order_is_decided_in_this_method": false}, "notes_on_the_results": {"notes": ["The remaining notes are on the crystal's structure and ground state.", "The magnetic order is undecided, since the lowest states are too close to rank with confidence. DFT often gives a metal weak moments that the real one lacks, so this one's may not be real."]}, "run_times": {"this_property": ["Our DFT code, r²SCAN single point with Bader charges (10 atoms, 400 k-points, spin-polarised): 52 s on 16 vCPUs (Intel Xeon)."]}}